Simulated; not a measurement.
{"formula": "Fr2NaBi", "space_group": "P6_3/mmc", "property": "Bader charges", "method": {"name": "r²SCAN+rVV10, with Bader's analysis of the density", "program": "our DFT code", "known_error": "In our tests on over 100 crystals, our DFT code's and VASP's mean charges of an element differed by 0.01 e in the median, and by about 0.3 e at most, in perchlorates, where our DFT code's match a calculation with all the electrons."}, "notes": ["A Bader charge is not an oxidation state: in a salt it's usually smaller, and in an alloy it also counts how the atoms share the space.", "Our own script averages the atoms' charges, and gives any maximum of the density on a bond between two like atoms of a non-metal or metalloid to those atoms.", "The values leave out spin–orbit coupling.", "The remaining notes are on the crystal's structure and ground state.", "Nearly all the compounds of Fr from which the hull is built are copies of like elements' compounds, so a missing competing phase is likelier than usual.", "Without spin–orbit coupling, the gap in r²SCAN+rVV10 of a compound of Pb, Bi or Po can be far wider than the real one, as it is in PbTe and Bi₂Te₃.", "With spin–orbit coupling a gap in r²SCAN+rVV10 is usually too narrow, so it needn't be nearer the real one than the gap without."], "structure": {"cell": {"a": 5.879, "c": 13.107}, "sites": [["Fr", "4f", "1/3", "2/3", 0.588], ["Na", "2b", 0, 0, 0.25], ["Bi", "2c", "1/3", "2/3", 0.25]], "relaxed_in": "r²SCAN+rVV10", "starting_structure": "a guess, made by putting other elements into another crystal's structure, with its cell estimated from like compounds, by learned potentials and a fit to DFT's volumes"}, "values": {"mean_charges_e": {"Fr": 0.58, "Na": 0.74, "Bi": -1.91}, "mean_basin_volumes_Å3": {"Fr": 50.1, "Na": 14.8, "Bi": 76.5}}, "ground_state": {"method": "r²SCAN+rVV10", "program": "our DFT code", "energy_above_hull_meV_per_atom": 1, "magnetic_order": "none"}, "notes_on_the_results": {"notes": ["The basins leave out 2% of the cell, where the density is under 0.001 electrons per bohr³.", "The remaining notes are on the crystal's structure and ground state.", "Spin–orbit coupling takes the ground state's density of states at the Fermi level from 0.00 to 0.08 per eV per atom."]}, "run_times": {"this_property": ["Our DFT code, r²SCAN+rVV10 single point with Bader charges (8 atoms, 147 k-points): 38 s on 4 vCPUs (Intel Xeon)."]}}